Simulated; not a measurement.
{"formula": "Ca2Ag", "space_group": "C2/m", "property": "orbital make-up of the electronic states", "method": {"name": "r²SCAN, with Löwdin's projections of the states", "program": "our DFT code", "known_error": "In our tests on 61 crystals, our DFT code and VASP agreed within 0.05 eV on a centre and 1 point on a share nine times in ten, but another choice of orbitals often changes a share by 10 to 60% of itself, and typically moves a centre by 0.1 eV, or by 0.3 for an early metal's d and 0.7 for a metal's p."}, "notes": ["Our DFT code projects the states on free atoms' orbitals, made orthogonal by Löwdin's method, and our own script averages over energy, so counts and shares are approximate.", "A shell's centre is the mean energy of the middle 80% of its filled states, over all its element's atoms, and its marks are the means around their 10% and 90% points. Its count includes its share of the bonds, so a formally empty shell has one too.", "Energies are from the Fermi level, and states are counted down to −12 eV. A shell may have gaps between its marks, so its centre is a mean and needn't be a level. Weight in a distant band can pull a mark far out, and the centre too.", "Densities of states are of both spins, and are converged to about 5%, except beside narrow peaks and in dips. Those at the Fermi level are averaged over about 0.1 eV, so beside a steep edge they take in its tail.", "The empty d shell of Ca is projected on for the shares, and not for the counts.", "The d shell of Ca is wide enough to take in part of the neighbours' states, so its weight at the Fermi level can be too high."], "caution": "Some of these results are doubtful; see the notes after them.", "values": {"filled_shells": {"Ag 4d": {"electrons_per_atom": 9.9, "centre_eV": -5.14, "lower_mark_eV": -5.6, "upper_mark_eV": -4.8}}, "states_at_the_fermi_level_per_eV_per_atom": 0.71, "mean_states_per_eV_per_atom_in_ranges_from_the_fermi_level": {"−1.5 to 0 eV": 0.49, "−0.3 to 0 eV": 0.57, "0 to 0.3 eV": 0.8, "0 to 1.5 eV": 0.99}, "shares_at_the_fermi_level_percent": {"Ca 3d": 52, "Ag 4d": 1, "the rest": 47}, "states_at_the_fermi_level_per_eV_per_atom_of_its_element": {"Ca 3d": 0.56, "Ag 4d": 0.023}}, "structure": {"cell": {"a": 12.959, "b": 4.113, "c": 8.818, "beta": 125.15}, "sites": [["Ca", "4i", 0.084, 0, 0.3746], ["Ca", "4i", 0.3292, 0, 0.921], ["Ag", "4i", 0.3788, 0, 0.3256]], "relaxed_in": "r²SCAN", "starting_structure": "a calculated one from the Alexandria database"}, "ground_state": {"method": "r²SCAN", "program": "our DFT code", "energy_above_hull_meV_per_atom": 18, "magnetic_order": "none"}, "notes_on_the_results": {"notes": ["Within 1.5 eV of the Fermi level the density of states, per eV and atom and averaged over about 0.1 eV, is highest (1.26) at +0.65 eV. Within 1.5 eV of the Fermi level it is lowest (0.38) at −1.05 eV.", "The rest of the states lies in shells that aren't named, such as most elements' outer s, or in no orbital, as between the atoms. At the Fermi level it is so large that the named shells are a poor description. Most metals' empty p shells aren't projected on, so their neighbours' counts and shares take in part of that weight.", "The remaining notes are on the crystal's structure and ground state.", "Another structure of this formula, one from Alexandria in space group Pnma, lies 7 meV per atom below the crystal."]}, "run_times": {"this_property": ["Our DFT code, r²SCAN single point with density of states, 2 runs (6 atoms, 10×10×10 k-mesh, 18×18×18 k-mesh for the density of states): 74 s to 1.7 min each on 16 vCPUs (Intel Xeon).", "Of these, the runs added for the analysis of the shells (methods run: r²SCAN) used 20 vCPU-minutes.", "Of these, the runs added for the analysis of the Fermi level (methods run: r²SCAN) used 27 vCPU-minutes.", "A calculation may also rest on runs that weren't added for it."]}}